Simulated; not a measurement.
{"material": "amorphous Sb₂₈Si₂₇Se₃₅Te₁₀", "nominal_atomic_percent": {"Sb": 28.0, "Se": 35.0, "Si": 27.0, "Te": 10.0}, "how_its_cells_were_made": "A learned potential (a NEP) cooled 6 melts of about 100 atoms (starting temperature 1200 K) at 0.7 K/ps, under 0.3 GPa, and another, PET-MAD, annealed them. VASP, in r²SCAN+rVV10 without spin, then relaxed each glass's atoms and volume at 0 K. The melts were cooled under a load, which was chosen to bring six trial glasses near their measured densities. So fast a quench leaves more disorder than a real glass has, and the composition may really crystallise or unmix.", "cells": 6, "density": {"method": "The volume that VASP's r²SCAN+rVV10 gave after the learned potential's quench.", "known_error": "It was about 4% under the measured density in 32 chalcogenide glasses and films.", "g_per_cm3": 4.42}, "thermal_conductivity": {"method": "Calculated by the harmonic theory of Allen and Feldman, in r²SCAN+rVV10 without spin, by our plane-wave PAW DFT code. That relaxed each cell's atoms again at its volume, to 0.003 eV/Å, and found its force constants by perturbation theory, at 300 eV and Γ. They were interpolated to 4×4×4 wavevectors. The long-ranged forces of the Born charges are left out in every cell, where the filled and empty levels at that k-point, which may be a defect's, lie within 0.5 eV, and the levels there are smeared by 0.05 eV. A mode's diffusivity sums its couplings to the others by the heat flux, and we gave that sum's delta function a Gaussian's standard deviation of 0.42 to 0.44 meV, which is four spacings of the lower half of the modes. The modes have Bose–Einstein statistics, and the structure is frozen at every temperature. Anharmonicity, the long free paths of sound waves, any electrons' heat and a film's interfaces are left out.", "known_error": "It usually reads low, and it failed its check on changes. For about 35 chalcogenide glasses and films at room temperature, it gave a median of about 0.75 of the measured value, and 0.6 to 1.15 for eight in ten. Most bulk selenides read about 0.7, as did Ge₂Sb₂Te₅, the best-measured film, while one laboratory's films and two Te-rich glasses mostly read high. It followed the changes among bulk Ge–Ga–Se glasses, but among like tellurides it did worse than assuming none. Other temperatures are unchecked, and many such glasses soften or crystallise below 600 K.", "numerical_tests": "In tests on about ten chalcogenide cells, another k-point moved the value at 300 K by up to 4%, and the recommended 500 eV by about 1% at most. Leaving out the Born charges' forces lowered it by 2 to 6%. VASP's force constants, with our own sum, gave 7% more in one cell. Twice the atoms moved GeSe₂'s by −1 ± 3%.", "at_300_k_w_per_m_k": 0.138, "its_standard_error_over_the_cells": 0.002, "by_cell_at_300_k_w_per_m_k": {"1": 0.133, "2": 0.131, "3": 0.146, "4": 0.141, "5": 0.138, "6": 0.138}, "thermal_diffusivity_at_300_k_mm2_per_s": 0.112, "by_temperature_w_per_m_k": {"100 K": 0.125, "150 K": 0.132, "200 K": 0.135, "250 K": 0.137, "300 K": 0.138, "400 K": 0.139, "500 K": 0.14, "600 K": 0.14}}, "minimum_thermal_conductivity": {"method": "Cahill and Pohl's formula, for comparison, with the speeds of sound from Voigt's averages of VASP's r²SCAN+rVV10 elastic constants. For those a learned potential proposed how the ions follow a strain.", "known_error": "It reads high. For about 35 chalcogenides, the value at 300 K was a median 1.3 times the measured one, and 1.1 to 2.1 for eight in ten. Such cells' Young's moduli average about 14% under the measured ones, so the speeds are probably a little low.", "longitudinal_and_transverse_speeds_km_per_s": [2.59, 1.45], "at_300_k_w_per_m_k": 0.31, "at_high_temperature_w_per_m_k": 0.31}, "thermodynamics": {"method": "Our harmonic sums over the same r²SCAN+rVV10 modes of our DFT code, at constant volume.", "known_error": "They weren't checked against measurements. They leave out anharmonicity, expansion, the glass transition and the configurational entropy.", "heat_capacity_j_per_g_k": {"100 K": 0.194, "150 K": 0.233, "200 K": 0.256, "250 K": 0.27, "300 K": 0.279, "400 K": 0.289, "500 K": 0.294, "600 K": 0.297}, "vibrational_entropy_at_300_k_j_per_k_and_mole_of_atoms": 38.4, "zero_point_energy_mev_per_atom": 32.8}, "vibrations": {"method": "Our sums over the same harmonic r²SCAN+rVV10 modes and Allen–Feldman diffusivities of our DFT code, with the cells pooled. A participation ratio is 1 where all atoms share a mode's energy equally.", "known_error": "They weren't checked against measurements. In four cells of various glasses, VASP's wavenumbers agreed within about 5 cm⁻¹ (root mean square). So small a cell describes the lowest band poorly, and overstates a localised mode's participation ratio.", "columns": ["per cent of the modes", "their mean diffusivity in mm²/s", "per cent of the conductivity at 300 K", "their mean participation ratio at Γ"], "by_wavenumber_per_cm": {"0 to 50": [14.6, 0.322, 45.8, 0.37], "50 to 100": [24.9, 0.154, 37.1, 0.37], "100 to 150": [17.0, 0.064, 10.4, 0.25], "150 to 200": [13.3, 0.025, 3.1, 0.13], "200 to 250": [4.8, 0.01, 0.4, 0.08], "250 to 300": [1.8, 0.001, 0.0, 0.06], "300 to 350": [5.1, 0.009, 0.4, 0.05], "350 to 400": [7.3, 0.026, 1.5, 0.08], "400 to 450": [6.4, 0.022, 1.0, 0.08], "450 to 500": [4.1, 0.015, 0.4, 0.06], "500 to 550": [0.6, 0.0, 0.0, 0.03]}}, "run_times": ["r²SCAN+rVV10 relaxation, perturbation theory and Allen–Feldman sums in our DFT code, 6 runs (100 atoms): 807 to 1,063 s each on 16 vCPUs (AMD EPYC)."]}